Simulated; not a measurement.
{"formula": "C15H19AuClN3O", "space_group": "P-1", "property": "relaxed structure and formation energy", "method": {"name": "r²SCAN+rVV10", "program": "dft", "known_error": "On molecular and organic crystals with hydrogen in our tests, none with a Hubbard U, it put 14 formation energies 0.1 eV per atom below their measured enthalpies, and made volumes 5% too small, on average. Its competing phases and elements may have used any of our builds. Put on one zero, their energies agreed within 0.13 meV per atom in nine of ten, but about one magnetic run in fifty ended in another state."}, "notes": ["The values with spin–orbit coupling rest on a further run, with no atom moved. All the others leave it out.", "The hull is built from a list of measured and predicted phases of these elements, in the same method. Most of those were relaxed by a learned potential and then loosely by DFT, which in a few left the potential's cell as it was.", "In our tests the cohesive energies of 22 transition metals missed by 0.4 eV per atom on average, and a compound carries its elements' errors in proportion.", "The formation energy leaves out zero-point energy, which matters with so much hydrogen.", "The cohesive energy is relative to free atoms, and not to free molecules.", "An organic compound can lie far above the hull and still keep, since its bonds change only over high barriers.", "The groups are judged by their atoms' distances, and leave out bonds to metals.", "A label such as N1 counts that element's sites, in the structure's order.", "The formation energy is relative to N₂ molecules, H₂ molecules, fcc Au, graphite, O₂ molecules and Cl₂ molecules.", "Our list of phases has no other structure of this formula, so none was compared.", "In a crystal of molecules, the gap in r²SCAN+rVV10 was typically 35 to 45% narrower than by G₀W₀ in our tests.", "With spin–orbit coupling a gap in r²SCAN+rVV10 is usually too narrow, so it needn't be nearer the real one than the gap without."], "values": {"formation_energy_eV_per_atom": -0.133, "energy_above_hull_meV_per_atom": 184, "cohesive_energy_eV_per_atom": 4.69, "band_gap_eV": 4.0, "gap_is_direct": false, "least_direct_gap_eV": 4.02, "density_g_per_cm3": 2.22, "volume_Å3_per_atom": 9.16, "magnetic_order": "none", "formation_energy_with_spin_orbit_eV_per_atom": -0.132, "band_gap_with_spin_orbit_eV": 3.85, "least_direct_gap_with_spin_orbit_eV": 3.87, "covalent_groups_of_non_metals_per_formula_unit": {"C15H19N3O": 1}, "dimensions_of_bonding": 0, "is_polar": false, "nearest_neighbours_Å": {"H–O": 0.98, "H–C": 1.08, "N–C": 1.31, "C–C": 1.39, "Au–C": 1.97, "Au–Cl": 2.29}, "neighbours": {"N1": "2 C at 1.34 and 1.46 Å and 1 N at 1.37 Å", "N2": "1 C at 1.31 Å and 1 N at 1.37 Å (C–N–N 104°)", "N3": "3 C (1 at 1.35, 1 at 1.36 and 1 at 1.46 Å)", "H1, H2, H3, H4, H5, H6, H7, H9, H10, H11, H12, H13, H14, H15, H16, H17, H18 and H19": "1 C at 1.08 to 1.10 Å", "H8": "1 O at 0.98 Å, facing 1 N at 1.87 Å (O–H···N 168°)", "Au": "1 C at 1.97 Å and 1 Cl at 2.29 Å (C–Au–Cl 176°)", "C1": "2 N at 1.34 and 1.36 Å (104° apart) and 1 Au at 1.97 Å", "C2, C9, C14 and C15": "2 H at 1.09 to 1.10 Å (106 to 107° apart) and 2 C at 1.52 to 1.53 Å (C–C–C 110 to 111°)", "C3": "1 H at 1.10 Å, 1 N at 1.46 Å and 2 C at 1.52 and 1.53 Å", "C4": "1 H at 1.10 Å, 1 O at 1.42 Å and 2 C at 1.52 Å", "C5, C6, C7, C8 and C10": "1 H at 1.08 to 1.09 Å and 2 C at 1.39 Å (C–C–C 120°)", "C11": "3 C (2 at 1.39 and 1 at 1.50 Å)", "C12": "2 H at 1.09 Å (107° apart), 1 N at 1.46 Å and 1 C at 1.50 Å (N–C–C 113°)", "C13": "1 H at 1.08 Å and 2 N at 1.31 and 1.35 Å (N–C–N 111°)", "O": "1 H at 0.98 Å and 1 C at 1.42 Å", "Cl": "1 Au at 2.29 Å"}, "shortest_distances_of_other_pairs_Å": {"Au–Au": 3.48}, "lowest_mixture_of_other_formulas": [{"formula": "C", "share_of_atoms": 0.331}, {"formula": "CH4", "space_group": "I-43m", "share_of_atoms": 0.219, "formation_energy_eV_per_atom": -0.258, "structure_is_from": "the Materials Project"}, {"formula": "NH3·H2O", "space_group": "Pbca", "share_of_atoms": 0.175, "formation_energy_eV_per_atom": -0.675}, {"formula": "NH4Cl", "space_group": "P-43m", "share_of_atoms": 0.15, "formation_energy_eV_per_atom": -0.706, "structure_is_from": "the Materials Project"}, {"formula": "NH3", "space_group": "P2_13", "share_of_atoms": 0.1, "formation_energy_eV_per_atom": -0.365, "structure_is_from": "the Materials Project"}, {"formula": "Au", "share_of_atoms": 0.025}], "energy_above_that_mixture_meV_per_atom": 184}, "structure": {"cell": {"a": 6.881, "b": 10.792, "c": 11.099, "alpha": 116.12, "beta": 97.17, "gamma": 90.01}, "sites": [["N", "2i", 0.0234, 0.2859, 0.2489], ["N", "2i", 0.1952, 0.3605, 0.3182], ["N", "2i", 0.2255, 0.1394, 0.2545], ["H", "2i", 0.0468, 0.4775, 0.1633], ["H", "2i", 0.0502, 0.6775, 0.9746], ["H", "2i", 0.0765, 0.4553, 0.6021], ["H", "2i", 0.1816, 0.3208, 0.7339], ["H", "2i", 0.2004, 0.8215, 0.5954], ["H", "2i", 0.2063, 0.4678, 0.9822], ["H", "2i", 0.2133, 0.6584, 0.3564], ["H", "2i", 0.2402, 0.5211, 0.4819], ["H", "2i", 0.2316, 0.0745, 0.6684], ["H", "2i", 0.2562, 0.7468, 0.1889], ["H", "2i", 0.2621, 0.7241, 0.8338], ["H", "2i", 0.2652, 0.9344, 0.1303], ["H", "2i", 0.2796, 0.1623, 0.503], ["H", "2i", 0.3807, 0.5815, 0.9723], ["H", "2i", 0.4152, 0.3763, 0.6035], ["H", "2i", 0.4252, 0.3384, 0.8107], ["H", "2i", 0.4691, 0.2908, 0.3633], ["H", "2i", 0.4734, 0.0302, 0.2408], ["H", "2i", 0.4962, 0.5305, 0.7488], ["Au", "2i", 0.16, 0.006, 0.893], ["C", "2i", 0.0365, 0.15, 0.2079], ["C", "2i", 0.0872, 0.5903, 0.8836], ["C", "2i", 0.1414, 0.6444, 0.7851], ["C", "2i", 0.2025, 0.5301, 0.6572], ["C", "2i", 0.2211, 0.8609, 0.5231], ["C", "2i", 0.2276, 0.7689, 0.3883], ["C", "2i", 0.2389, 0.0024, 0.5635], ["C", "2i", 0.2518, 0.8183, 0.2943], ["C", "2i", 0.2517, 0.5107, 0.9166], ["C", "2i", 0.2651, 0.0517, 0.4701], ["C", "2i", 0.2726, 0.9601, 0.335], ["C", "2i", 0.3154, 0.0108, 0.2341], ["C", "2i", 0.3161, 0.2676, 0.3191], ["C", "2i", 0.3078, 0.3955, 0.787], ["C", "2i", 0.3697, 0.4563, 0.696], ["O", "2i", 0.2564, 0.5925, 0.5757], ["Cl", "2i", 0.38, 0.1942, 0.0016]], "relaxed_in": "r²SCAN+rVV10", "before_relaxation": {"source": "a measured one from the Crystallography Open Database", "space_group": "P-1", "cell": {"a": 7.002, "b": 10.849, "c": 11.298, "alpha": 115.42, "beta": 97.29, "gamma": 90.21}, "sites": [["N", "2i", 0.0194, 0.2853, 0.249], ["N", "2i", 0.1907, 0.3593, 0.3189], ["N", "2i", 0.2192, 0.1381, 0.2574], ["H", "2i", 0.0293, 0.4714, 0.1588], ["H", "2i", 0.0607, 0.6677, 0.9638], ["H", "2i", 0.0909, 0.4679, 0.6112], ["H", "2i", 0.201, 0.331, 0.7433], ["H", "2i", 0.2022, 0.8291, 0.5835], ["H", "2i", 0.211, 0.4742, 0.972], ["H", "2i", 0.2169, 0.6757, 0.3647], ["H", "2i", 0.2265, 0.5404, 0.5014], ["H", "2i", 0.2365, 0.0622, 0.6502], ["H", "2i", 0.2536, 0.7579, 0.2093], ["H", "2i", 0.2558, 0.7145, 0.831], ["H", "2i", 0.2606, 0.9477, 0.1455], ["H", "2i", 0.2809, 0.1465, 0.4976], ["H", "2i", 0.3648, 0.579, 0.9641], ["H", "2i", 0.4039, 0.3866, 0.6167], ["H", "2i", 0.4201, 0.3545, 0.8144], ["H", "2i", 0.4399, 0.2876, 0.361], ["H", "2i", 0.4491, 0.0344, 0.2422], ["H", "2i", 0.4826, 0.5257, 0.7432], ["Au", "2i", 0.1603, 0.0034, 0.8921], ["C", "2i", 0.0358, 0.1511, 0.2081], ["C", "2i", 0.0886, 0.5906, 0.8816], ["C", "2i", 0.1444, 0.6453, 0.7849], ["C", "2i", 0.2036, 0.535, 0.6609], ["C", "2i", 0.2209, 0.8628, 0.5206], ["C", "2i", 0.228, 0.7714, 0.3905], ["C", "2i", 0.2404, 0.0008, 0.5603], ["C", "2i", 0.2506, 0.8202, 0.2991], ["C", "2i", 0.252, 0.5141, 0.9145], ["C", "2i", 0.2658, 0.0505, 0.4693], ["C", "2i", 0.2696, 0.9628, 0.3374], ["C", "2i", 0.3082, 0.0178, 0.2361], ["C", "2i", 0.3088, 0.2677, 0.3209], ["C", "2i", 0.31, 0.4002, 0.7899], ["C", "2i", 0.3683, 0.4608, 0.6981], ["O", "2i", 0.2588, 0.5944, 0.5815], ["Cl", "2i", 0.3788, 0.1874, 0.0024]]}}, "measured": ["Measured at 150 K: a = 7.002 Å, b = 10.849 Å, c = 11.298 Å, α = 115.42°, β = 97.29° and γ = 90.21° (Inorganic Chemistry, 2010; COD 4315593). The relaxed volume is 4.5% smaller. In the measured cell, the relaxed fractional coordinates put every atom but H within 0.09 Å of its measured place, and every H within 0.26 Å. A measured place of H is often rough, above all where it was found with X-rays, which hardly see H and put it too near the atom that it is bonded to."], "notes_on_the_results": {"notes": ["DFT reaches this structure both by itself and after a learned potential has taken the relaxation's first steps. No distortion of lower symmetry was looked for, except any that an order of spins or orbitals brings, so the crystal may be unstable against one.", "The strongest bonds, judged by their lengths, form separate AuC₁₅ON₃H₁₉Cl groups, and the shortest contact between those is N–H at 1.87 Å. Between atoms other than H it is N–O at 2.83 Å.", "No moments survive from a start with parallel spins.", "The band gap is indirect, from the zone-boundary point k = (0, 0, 0.5) to Γ. The least direct gap lies at the zone-boundary point k = (0, 0, 0.5). Here k is in the reciprocal axes of the conventional cell."]}, "run_times": {"relaxation_and_ground_state": ["The learned potential PET-MAD, first guess at the structure, which DFT may not use (80 atoms): 47 s on 4 vCPUs (Intel Xeon).", "r²SCAN+rVV10 single point, 3 runs (80 atoms, 12 k-points): from 7 s to 11 s (spin-polarised) on 16 vCPUs (AMD EPYC), summing to 29 s.", "r²SCAN+rVV10 relaxation, 3 runs (80 atoms): from 23 s (12 k-points, 13 steps) to 84 s (12 k-points, 14 steps) on 16 vCPUs, summing to 2.2 min.", "r²SCAN+rVV10 single point with band energies, 2 runs (80 atoms, 12 k-points): 24 s (bands at 64 k-points) and 31 s (bands at 22 k-points) on 16 vCPUs.", "r²SCAN+rVV10+SOC single point with band energies, 2 runs (80 atoms, 12 k-points): 54 s (with a search for the band edges over many further k-points) and 58 s (bands at 13 k-points) on 16 vCPUs (Intel Xeon).", "Together these used 91 vCPU-minutes."]}}